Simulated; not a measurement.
{"formula": "Fe6OF11", "space_group": "Cm", "property": "refractive index and optical absorption", "method": {"name": "r²SCAN+U by independent particles, moved to HSE06's gap, without excitons, local fields, phonons or spin–orbit coupling", "program": "dft", "known_error": "We have no test on magnets, and in our tests on 54 other crystals with direct gaps over 1.2 eV, it missed the refractive index measured below the gap by 3% on average."}, "notes": ["In a magnet one shift for all transitions is crude, and those within an ion's own shell, which colour many such crystals, are missing.", "The onsets share the error of HSE06's gap. In our tests on 44 magnetic insulators of 3d metals, HSE06 missed the measured gap, mostly an edge of absorption, by 0.7 eV on average, and was usually too wide.", "Coordinates of k are in the reciprocal axes of the conventional cell.", "The remaining notes are on the crystal's structure and ground state.", "In our tests on five chlorides and bromides, the gap in r²SCAN with a U was up to 1.5 eV too narrow. We have tested no fluoride, whose gap may be several eV too narrow.", "r²SCAN+U can choose the wrong magnetic order, or give one to a crystal that really has none."], "caution": "Some of these results are doubtful; see the notes after them.", "structure": {"cell": {"a": 9.286, "b": 6.693, "c": 7.378, "beta": 109.35}, "sites": [["Fe", "2a", 0, 0, 0], ["Fe", "2a", 0.003, 0, 0.4813], ["Fe", "2a", 0.3074, 0, 0.3239], ["Fe", "2a", 0.3319, 0, 0.8219], ["Fe", "2a", 0.6607, 0, 0.1573], ["Fe", "2a", 0.6655, 0, 0.6528], ["O", "2a", 0.1054, 0, 0.2953], ["F", "2a", 0.2475, 0, 0.0373], ["F", "2a", 0.4206, 0, 0.6074], ["F", "2a", 0.5454, 0, 0.3462], ["F", "2a", 0.7645, 0, 0.9587], ["F", "2a", 0.9001, 0, 0.6871], ["F", "4b", 0.0005, 0.2993, 0.9796], ["F", "4b", 0.1649, 0.2042, 0.6651], ["F", "4b", 0.3274, 0.2958, 0.3244]], "relaxed_in": "r²SCAN+U (U = 2.5 eV on Fe)", "starting_structure": "a calculated one from the Alexandria database"}, "values": {"refractive_index_at_long_wavelengths": 1.65, "electronic_permittivity": 2.72, "refractive_index_at_589_nm": 1.69, "refractive_index_at_589_nm_by_polarisation": {"along b": 1.62, "at 8° from c": 1.64, "nearly perpendicular to the bc plane": 1.79}, "birefringence_at_long_wavelengths": 0.12, "birefringence_at_589_nm": 0.17, "abbe_number": null, "onset_of_direct_absorption_at_1_per_μm_eV": 1.95, "onset_above_band_gap_eV": 0.16, "onset_of_direct_absorption_at_10_per_μm_eV": 3.39, "direct_absorption_at_589_nm_per_μm": 0.0059, "efficiency_of_an_ideal_solar_cell_0.5_μm_thick_by_direct_absorption_percent": 7.7}, "ground_state": {"method": "r²SCAN+U", "program": "dft", "energy_above_hull_meV_per_atom": 24, "magnetic_order": "ferrimagnetic"}, "notes_on_the_results": {"notes": ["Every transition is moved up by 0.61 eV, which makes the least direct gap 1.84 eV, as in HSE06. The band gap in HSE06 is 1.79 eV, and without phonons nothing is absorbed between the two.", "The transition across r²SCAN+U's least direct gap, at the zone-boundary point k = (0.5, 0.5, 0), is forbidden or nearly so: its Kane energy 2|p|²/m is under 0.01 eV. No transition at that point up to 3.0 eV higher has a mean Kane energy of 1 eV.", "Some polarisation reaches 1 per μm at 1.93 eV, and each has done so by 3.42 eV. But they don't all reach it at once until 4.02 eV.", "Up to 9 eV, the mean ε₂, smoothed, has peaks of 0.95 at 3.4 eV, 0.87 at 3.9 eV, 0.90 at 6.0 eV and 1.1 at 6.9 eV.", "Light of 589 nm lies above the direct gap, so the index there is the real part of a complex one, which we haven't tested and which can change fast with the wavelength. The mean index rises by 0.0377 from 656 to 486 nm, for an Abbe number of 18.3, which doesn't count, since the crystal absorbs at or near those wavelengths.", "Sunlight (AM1.5G) offers 19.9 mA/cm² above the band gap of 1.79 eV, of which a film 500 nm thick on a mirror, with no reflection at its front, absorbs 5.8. With only the radiative loss of a perfect absorber with that gap, a film's efficiency would be 7.7%."]}, "run_times": {"this_property": ["HSE06 single point with band energies (18 atoms, 45 k-points, bands at 6 k-points, spin-polarised): 2.3 min on 16 vCPUs (AMD EPYC).", "r²SCAN+U single point with independent-particle optics, 2 runs (18 atoms, 192 k-points, spin-polarised): 2.5 min (1 k-point for the optics, 53 empty bands) and 23 min (80 empty bands) on 16 vCPUs (AMD EPYC).", "Together these used 7.5 vCPU-hours."]}}